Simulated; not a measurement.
{"formula": "Ca2TaPt4Ga3", "space_group": "P-4m2", "property": "orbital make-up of the electronic states", "method": {"name": "r²SCAN, with Löwdin's projections of the states", "program": "our DFT code", "known_error": "In our tests on 61 crystals, our DFT code and VASP agreed within 0.05 eV on a centre and 1 point on a share nine times in ten, but another choice of orbitals often changes a share by 10 to 60% of itself, and typically moves a centre by 0.1 eV, or by 0.3 for an early metal's d and 0.7 for a metal's p."}, "notes": ["Our DFT code projects the states on free atoms' orbitals, made orthogonal by Löwdin's method, and our own script averages over energy, so counts and shares are approximate.", "A shell's centre is the mean energy of the middle 80% of its filled states, over all its element's atoms, and its marks are the means around their 10% and 90% points. Its count includes its share of the bonds, so a formally empty shell has one too.", "Energies are from the Fermi level, and states are counted down to −12 eV, or −17 for Ta 5d, Ga 4s and Ga 4p. A shell may have gaps between its marks, so its centre is a mean and needn't be a level. Weight in a distant band can pull a mark far out, and the centre too.", "Densities of states are of both spins, and are converged to about 5%, except beside narrow peaks and in dips. Those at the Fermi level are averaged over about 0.1 eV, so beside a steep edge they take in its tail.", "The rest of the states lies in shells that aren't named, such as most elements' outer s, or in no orbital, as between the atoms. Most metals' empty p shells aren't projected on, so their neighbours' counts and shares take in part of that weight.", "The empty d shell of Ca is projected on for the shares, and not for the counts.", "The d shell of Ca is wide enough to take in part of the neighbours' states, so its weight at the Fermi level can be too high.", "These states are calculated without spin–orbit coupling, which would split Pt 5d and Ta 5d."], "values": {"filled_shells": {"Ta 5d": {"electrons_per_atom": 4.0, "centre_eV": -2.9, "lower_mark_eV": -5.7, "upper_mark_eV": -0.2}, "Pt 5d": {"electrons_per_atom": 9.0, "centre_eV": -3.94, "lower_mark_eV": -5.5, "upper_mark_eV": -2.3}, "Ga 4s": {"electrons_per_atom": 1.3, "centre_eV": -7.04, "lower_mark_eV": -9.1, "upper_mark_eV": -1.8}, "Ga 4p": {"electrons_per_atom": 2.5, "centre_eV": -3.41, "lower_mark_eV": -6.2, "upper_mark_eV": -0.5}}, "states_at_the_fermi_level_per_eV_per_atom": 0.49, "mean_states_per_eV_per_atom_in_ranges_from_the_fermi_level": {"−1.5 to 0 eV": 0.44, "−0.3 to 0 eV": 0.56, "0 to 0.3 eV": 0.53, "0 to 1.5 eV": 0.47}, "shares_at_the_fermi_level_percent": {"Ta 5d": 30, "Ga 4p": 26, "Pt 5d": 19, "Ca 3d": 13, "Ga 4s": 3, "the rest": 9}, "states_at_the_fermi_level_per_eV_per_atom_of_its_element": {"Ca 3d": 0.31, "Ta 5d": 1.48, "Pt 5d": 0.24, "Ga 4s": 0.046, "Ga 4p": 0.43}}, "structure": {"cell": {"a": 4.13, "c": 11.071}, "sites": [["Ca", "2g", 0, 0.5, 0.2586], ["Ta", "1a", 0, 0, 0], ["Pt", "1c", 0.5, 0.5, 0.5], ["Pt", "1d", 0, 0, 0.5], ["Pt", "2g", 0, 0.5, 0.8572], ["Ga", "1b", 0.5, 0.5, 0], ["Ga", "2g", 0, 0.5, 0.6321]], "relaxed_in": "r²SCAN", "starting_structure": "a calculated one from the Alexandria database"}, "ground_state": {"method": "r²SCAN", "program": "our DFT code", "energy_above_hull_meV_per_atom": 57, "magnetic_order": "none"}, "notes_on_the_results": {"notes": ["Within 1.5 eV of the Fermi level the density of states, per eV and atom and averaged over about 0.1 eV, is highest (0.74) at +0.60 eV. It stays above half of that from −0.58 to +0.83 eV. Within 1.5 eV of the Fermi level it is lowest (0.28) at +0.95 eV."]}, "run_times": {"this_property": ["Our DFT code, r²SCAN single point with density of states, 2 runs (10 atoms, 324 k-points, 1,536-point k-mesh for the density of states): 37 to 39 s each on 16 vCPUs (AMD EPYC).", "Of these, the runs added for the analysis of the shells (methods run: r²SCAN) used 10 vCPU-minutes.", "Of these, the runs added for the analysis of the Fermi level (methods run: r²SCAN) used 9.9 vCPU-minutes.", "A calculation may also rest on runs that weren't added for it."]}}